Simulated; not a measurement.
{"formula": "BaWO4", "space_group": "I4_1/a", "property": "the optical frequencies, with the atoms that move in each", "method": {"name": "lattice dynamics at Γ, starting from the crystal as relaxed in rVV10", "program": "VASP 6.6.1", "run_in": "rVV10", "as_run": ["VASP calculated the vibrations at Γ from displacements in rVV10, for the relaxed crystal."], "in_general": "The harmonic frequencies at the zone centre of the primitive cell are calculated in the ground state's own method and magnetic order, for a metal or an insulator. They leave out the longitudinal shift, anharmonicity and the rest of the zone, so they can't show that a crystal is stable. Against 15 or more crystals' measurements, r²SCAN's and HSE06's highest frequency was typically 2 or 3% off, more if soft. Our DFT code gives the force constants, or VASP the forces on displaced atoms, from which our own scripts take them. The scripts impose the crystal's symmetry and the acoustic sum rule, and find the modes."}, "notes": ["VASP calculated the vibrations at Γ from displacements in rVV10, for the relaxed crystal."], "structure": {"origin_choice": 2, "cell": {"a": 5.667, "c": 12.723}, "sites": [["Ba", "4a", 0, 0.25, 0.125], ["W", "4b", 0, 0.25, 0.625], ["O", "16f", 0.1284, 0.0182, 0.7044]], "relaxed_in": "rVV10", "starting_structure": "a calculated one from the Materials Project"}, "values": {"lowest_optical_vibration_at_Γ_in_cm⁻¹": 63, "highest_vibration_at_Γ_without_the_longitudinal_shift_in_cm⁻¹": 893}, "notes_on_the_results": {"notes": ["Optical vibrations at Γ in cm⁻¹, each with the element that has the largest share of its kinetic energy: 63 (72% W), 78 (×2, 41% W), 102 (×2, 58% O), 104 (×2, 54% Ba), 117 (63% Ba), 135 (86% Ba), 137 (×2, 49% O), 157 (100% O), 196 (×2, 87% O), 201 (100% O), 254 (90% O), 291 (×2, 89% O), 318 (100% O), 319 (99% O), 332 (96% O), 339 (×2, 94% O), 365 (98% O), 374 (100% O), 767 (×2, 88% O), 772 (90% O), 777 (×2, 88% O), 798 (88% O), 891 (100% O), 893 (100% O). In a polar crystal these are the transverse frequencies.", "Each element's frequency in cm⁻¹, if one of its atoms moved in every primitive cell, all in step, with the other atoms held, as a root mean square over sites and directions: Ba 106, W 291 and O 498. The root mean square of all the frequencies at Γ, with the three acoustic ones as zero, is 426 cm⁻¹."]}, "run_times": {"this_calculation": ["VASP, rVV10 forces in one displaced cell for Γ phonons, 10 runs (12 atoms, 4×4×4 k-mesh): 2.9 to 5.3 min each on 16 vCPUs, summing to 37 min."]}}